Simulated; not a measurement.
{"formula": "Hf6FeGe2", "space_group": "P-62m", "property": "magnetocrystalline anisotropy and orbital moments", "method": {"name": "r²SCAN with spin–orbit coupling, in the projected form, by second variation, summed by tetrahedra", "program": "dft", "known_error": "On 20 ferromagnetic metals in our tests, given their measured structures and orders, it had the measured easy direction for 16 and the anisotropy constant within a factor of two for 10, but another order can reverse its sign. r²SCAN has no unique form for spins that can tilt. On 60 random magnets with small cells, in the DFT code but with smearing, older PAW data and coarser k-meshes, the spin–orbit part in its multicollinear form, which we trust less, differed from the projected form's by a median of 21%, and had the other sign for 6. In the projected form, second variation came within 10% of self-consistent runs for 56 of the 58 of those that had both."}, "notes": ["With so heavy an element, second variation can be a third off a self-consistent result.", "The anisotropy is for 0 K, and includes the dipolar energy. We haven't tested the orbital moments against measurements.", "An element's sites are numbered as they come in the structure.", "The remaining notes are on the crystal's structure and ground state.", "r²SCAN puts the magnetic metals Cr, Fe and Co too low in energy beside many of their compounds, so one that has been made can seem unstable, most of all where that element is among its competing phases.", "r²SCAN can give a metal moments that are too large, or that the real one lacks, and can choose the wrong order."], "structure": {"cell": {"a": 7.398, "c": 3.627}, "sites": [["Hf", "3f", 0.4061, 0, 0], ["Hf", "3g", 0.7519, 0, 0.5], ["Fe", "1a", 0, 0, 0], ["Ge", "2d", "1/3", "2/3", 0.5]], "relaxed_in": "r²SCAN", "starting_structure": "a calculated one from the Alexandria database"}, "values": {"anisotropy_constant_MJ_per_m3": 1.91, "anisotropy_energy_meV_per_magnetic_atom": 2.0, "easy_axis": "c", "direction_is_clear_of_the_k_point_error": true, "spin_magnetisation_T": 0.16, "orbital_moments_μB": {"spins along c": {"Hf1": -0.01, "Fe": 0.044}, "spins along a": {"Hf1": -0.018, "Fe": 0.032}}}, "ground_state": {"method": "r²SCAN", "program": "dft", "energy_above_hull_meV_per_atom": 66, "magnetic_order": "ferromagnetic"}, "notes_on_the_results": {"notes": ["Spin–orbit coupling is added to the collinear state by second variation. In r²SCAN the spin moments within atomic spheres are Hf1 0.08, Fe 1.94 μB.", "The easy axis is c. Spins at right angles to it, along a, cost 2.05 meV per magnetic atom more, so K = 1.91 MJ/m³, to within about 0.22 from the k-points and how they are summed.", "In meV per magnetic atom, the energy along a less that along c is made of +1.58 from spin–orbit coupling in second variation with smearing, +0.46 from removing the smearing and +0.00 from the dipolar fields between the atoms (without a sample's shape). Half the change in each element's spin–orbit energy is Hf +1.11, Fe +0.12, Ge −0.05. That splits what two elements cause together equally between them, and would add up to the first part if second order were exact.", "Orbital moments are means over a site's atoms, projected on orthogonalised (Löwdin) atomic orbitals, in second variation, and positive where parallel to the atom's spin.", "The anisotropy field 2|K|/M would be 29.4 T and the hardness 9.48, but no field, magnetic hardness or energy product is given as a value where μ₀M is under 0.2 T.", "The dipolar part is summed over the spin density of the run without spin–orbit coupling. It leaves out each atom's field on itself, taking an atom to be all the points that lie nearest to it.", "In its projected form, r²SCAN sees the spin density only along the direction that is being tested, so a tilt of the spins away from that direction has no exchange field.", "The finest k-mesh has 6,750 points. The directions' energies are summed on it by tetrahedra, which have no smearing but converge more slowly with the k-mesh. The density, the spin and orbital moments and the elements' shares have a Gaussian smearing of 0.1 eV. The PAW data and the cutoff, of 561 eV, are the defaults of the DFT code."]}, "run_times": {"this_property": ["r²SCAN single point (9 atoms, 250 k-points, spin-polarised): 31 s on 4 vCPUs (Intel Xeon).", "NumPy and SciPy, dipolar sum over the spin density: 6 s on 4 vCPUs (Intel Xeon).", "r²SCAN single point with force-theorem magnetic anisotropy, continued from the converged state, 2 runs (9 atoms, 250 k-points, spin-polarised): 4.2 min (2,000-point k-mesh for the non-self-consistent bands) and 8.2 min (6,750-point k-mesh for the non-self-consistent bands) on 4 vCPUs (Intel Xeon).", "Together these used 52 vCPU-minutes."]}}